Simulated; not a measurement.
{"formula": "MnV2Se4", "space_group": "C2/m", "property": "dielectric response", "method": {"name": "r²SCAN finite displacements for the vibrations and the Born charges, by forces and Berry phases, and PBEsol+U (U = 3.9 eV on Mn and 2.4 eV on V) perturbation theory for the electronic permittivity, at 0 K, in its magnetic order and averaged over that order's domains", "program": "dft", "known_error": "In our tests on magnetic insulators, nearly all with a U, PBEsol's electronic permittivity on its own structures was typically 17% above the measured one (17 crystals, whose mean errors ran from 5 to 40%), and in CrN, where it stood in as it does here, both permittivities were about 35% above those of one measured film."}, "notes": ["The indices and the reflectance, at normal incidence, hold well below the gap and above the vibrations, and the polarisability is by Clausius and Mossotti's relation. A single permittivity is a mean over directions, and the single index and the reflectance follow from the mean electronic permittivity. The principal indices are listed lowest first, and the birefringence is their spread.", "Tensors have x along a and y in the plane of a and b, and a Born tensor is that of the atom at its site's listed position, with a row for each direction of the field. An element's sites are numbered in the structure's order.", "The listed frequencies are harmonic, at Γ and transverse, with each degenerate set given once. Stability away from Γ wasn't calculated.", "The remaining notes are on the crystal's structure and ground state.", "r²SCAN can choose the wrong magnetic order, or give one to a crystal that really has none."], "caution": "Some of these results are doubtful; see the notes after them.", "values": {"static_permittivity": 23.9, "electronic_permittivity": 20.2, "ionic_permittivity": 3.65, "refractive_index": 4.5, "principal_refractive_indices": [3.786, 4.198, 5.365], "birefringence": 1.578, "reflectance_below_the_gap": 0.405, "electronic_polarisability_Å3_per_formula_unit": 29.1, "static_permittivity_tensor": [[19.1, 0, 0.5], [0, 32.7, 0], [0.5, 0, 19.9]], "electronic_permittivity_tensor": [[15.1, 0, -1.4], [0, 28.8, 0], [-1.4, 0, 16.9]], "born_charges_e": [{"site": "Mn", "mean": 2.71, "tensor": [[3.31, 0, 1.1], [0, 2.54, 0], [1.12, 0, 2.3]]}, {"site": "V", "mean": 0.86, "tensor": [[0.87, 0, 0.03], [0, 0.53, 0], [0.25, 0, 1.17]]}, {"site": "Se1", "mean": -0.3, "tensor": [[-0.51, 0, -0.59], [0, 0.23, 0], [-0.72, 0, -0.63]]}, {"site": "Se2", "mean": -1.91, "tensor": [[-2.01, 0, 0.01], [0, -2.03, 0], [-0.09, 0, -1.68]]}], "infrared_active_frequencies_cm-1": [99, 123, 146, 155, 162, 205, 225, 226, 309], "permittivity_that_each_adds": [0.42, 0.06, 0.37, 0.82, 1.22, 0.38, 0.07, 0.27, 0.04], "other_optical_frequencies_cm-1": [116, 117, 144, 148, 179, 192, 231, 239, 277], "highest_polar_longitudinal_frequency_cm-1": 310}, "structure": {"cell": {"a": 13.545, "b": 3.687, "c": 6.245, "beta": 115.35}, "sites": [["Mn", "2a", 0, 0, 0], ["V", "4i", 0.2548, 0, 0.2949], ["Se", "4i", 0.1199, 0, 0.4633], ["Se", "4i", 0.3588, 0, 0.0167]], "relaxed_in": "r²SCAN", "starting_structure": "a calculated one from the Open Quantum Materials Database"}, "ground_state": {"method": "r²SCAN", "program": "dft", "energy_above_hull_meV_per_atom": 1, "magnetic_order": "antiferromagnetic"}, "notes_on_the_results": {"notes": ["Perturbation theory here doesn't take r²SCAN with spin, so the electronic permittivity is PBEsol+U's, on the same structure. HSE06 gave no electronic permittivity. The electrons, or their response, did not reach self-consistency. So PBEsol stood in for HSE06, with a U of 3.9 eV on Mn and 2.4 eV on V. In our tests PBEsol+U's value was 8 to 34% above HSE06's in seven magnets, and 81% in one with a narrow gap, so it doesn't compare well with another crystal's in HSE06.", "Of the 3.65 that the ions add to the mean permittivity, 1.22 comes from the vibration at 162 cm⁻¹ (kinetic energy 58% Mn and 37% Se), 0.82 from that at 155 cm⁻¹ (83% Se and 17% Mn) and 0.42 from that at 99 cm⁻¹ (71% Mn and 22% Se). The polar vibrations' mean frequency, weighted by what each adds and taken over inverse squares, is 151 cm⁻¹.", "The lowest optical vibration's kinetic energy is 71% Mn and 22% Se, and the highest one's 71% V and 26% Se.", "With so narrow a gap the electronic permittivity can be far off.", "The structure's symmetry forbids piezoelectricity.", "For comparison, the crystal was relaxed again and calculated wholly in PBEsol, with a U of 3.9 eV on Mn and 2.4 eV on V. Its volume there is 0.6% smaller. Its gap on the k-mesh is then 0.57 eV. That gives a mean electronic permittivity of 17.95 and a static one of 21.9, with the lowest vibration at 100 cm⁻¹. That relaxation, and any run in PBEsol with phonons or Berry phases, count in this record's times, but not in its values.", "The remaining notes are on the crystal's structure and ground state.", "In its magnetic order, a distortion shifts atoms by up to 0.02 Å, which is averaged out in the structure that is given.", "Without a U, the gap in r²SCAN of a compound with moments on an open d shell can be several times too narrow."]}, "run_times": {"this_property": ["r²SCAN finite-difference Γ-point phonons with their ground state (14 atoms, 150 k-points, spin-polarised): 24 min on 16 vCPUs (AMD EPYC).", "r²SCAN single point with Berry-phase polarisation, 29 runs (14 atoms, 180 k-points, spin-polarised): 36 to 76 s each on 16 vCPUs (AMD EPYC), summing to 25 min.", "HSE06 single point (14 atoms, 30 k-points, spin-polarised): 73 s on 16 vCPUs (AMD EPYC).", "HSE06 DFPT permittivity and Born charges with their ground state, stopped by an error, 2 runs (14 atoms, 30 k-points, spin-polarised): 27 min each on 32 vCPUs (AMD EPYC).", "PBEsol+U single point, 6 runs (14 atoms, spin-polarised): from 8 s (24 k-points, light settings) to 20 s (30 k-points) on 4 vCPUs, summing to 89 s.", "PBEsol+U single point, 3 runs (14 atoms, spin-polarised): from 17 s (150 k-points) to 25 s (192 k-points) on 16 vCPUs (AMD EPYC), summing to 61 s.", "PBEsol+U search for the lowest filling of the orbitals, 3 runs (14 atoms, 8 k-points, spin-polarised, light settings): 11 to 62 s each on 4 vCPUs (AMD EPYC), summing to 88 s.", "PBEsol+U single point with band energies, 6 runs (14 atoms, 150 k-points, spin-polarised): from 15 s (bands at 25 k-points) to 62 s (bands at 159 k-points) on 16 vCPUs (AMD EPYC), summing to 3.2 min.", "PBEsol+U DFPT permittivity and Born charges with their ground state (14 atoms, 150 k-points, further k-points of its own for the field's response, spin-polarised): 2.4 min on 16 vCPUs (AMD EPYC).", "PBEsol+U relaxation (14 atoms, 72 k-points, spin-polarised, 6 steps): 26 s on 16 vCPUs (AMD EPYC).", "PBEsol+U DFPT Γ-point phonons, permittivity and Born charges with their ground state (14 atoms, 150 k-points, further k-points of its own for the field's response, spin-polarised): 4.0 min on 16 vCPUs (AMD EPYC).", "Together these used 45 vCPU-hours."]}}